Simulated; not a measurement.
{"formula": "Sr2InNbO6", "space_group": "P2_1/c", "property": "relaxed structure and ground state", "method": {"name": "r²SCAN+D3", "program": "dft", "in_general": "The crystal is relaxed with density functional theory in a plane-wave PAW code, using r²SCAN+D3, with spin. That is r²SCAN, a meta-GGA functional, with the D3(BJ) correction for dispersion forces. DFT starts from a learned potential's guess (PET-MAD or PET-OMat) where that lies near the starting structure, and from the starting structure too where the guess goes far. A few collinear magnetic orders are tried wherever a moment survives, and the relaxation keeps the starting symmetry unless such an order lowers it. All this is at 0 K, for perfectly ordered crystals, without zero-point energy, spin–orbit coupling or a Hubbard U. D3 adds an attraction between pairs of atoms, whose strength goes by their elements and their numbers of neighbours. It is used with Becke–Johnson damping and without its three-body term. D4 has one, but its pair terms differ too, since they depend on charges and have other fitted numbers. In the binding between layers, chains or molecules, that difference outweighed the triples in about half of 38 crystals that we compared. For some elements the pairs' strength can change abruptly with the number of neighbours, which put steps of up to 75 meV per atom in the energies of their measured crystals as we scaled the cells. Such steps turned up with Cr, Mn, Fe, Co, Ni, Ge, Mo, Tc, Ru, Pd, In, Sn, W, Re, Tl and Pb, though seldom with some of them."}, "notes": ["The dispersion term of r²SCAN+D3 can change abruptly with an atom's number of neighbours. As we scaled measured crystals' cells, this put steps of up to 5 meV per atom in the energies of some with In. We didn't check this crystal or its elements' references for such a step. One could make its cell and energy wrong."], "values": {"volume_Å3_per_atom": 13.31, "density_g_per_cm3": 5.98, "formation_energy_eV_per_atom": -2.945, "band_gap_eV": 4.26, "least_direct_gap_eV": 4.42, "magnetic_order": "none"}, "structure": {"cell": {"a": 5.718, "b": 5.751, "c": 9.917, "beta": 125.3}, "sites": [["Sr", "4e", 0.2435, 0.0305, 0.7496], ["In", "2a", 0, 0, 0], ["Nb", "2d", 0.5, 0, 0.5], ["O", "4e", 0.1901, 0.2058, 0.4642], ["O", "4e", 0.2577, 0.7252, 0.4619], ["O", "4e", 0.3306, 0.0162, 0.2603]], "relaxed_in": "r²SCAN+D3", "starting_structure": "a measured one from the Crystallography Open Database", "before_relaxation": {"space_group": "P2_1/c", "cell": {"a": 5.735, "b": 5.742, "c": 9.933, "beta": 125.26}, "sites": [["Sr", "4e", 0.2468, 0.0214, 0.7514], ["In", "2a", 0, 0, 0], ["Nb", "2d", 0.5, 0, 0.5], ["O", "4e", 0.1906, 0.2121, 0.4663], ["O", "4e", 0.2542, 0.7243, 0.4663], ["O", "4e", 0.328, 0.0134, 0.2606]]}}, "measured": ["Measured at an unlisted temperature: a = 5.735 Å, b = 5.742 Å, c = 9.933 Å and β = 125.26° (Journal of Solid State Chemistry 179, 551, 2006; COD 1528928). The relaxed volume is 0.3% smaller. In the measured cell, the relaxed fractional coordinates put every atom within 0.06 Å of its measured place."], "notes_on_the_results": {"notes": ["Relaxed Sr₂InNbO₆: space group P2_1/c, 20 atoms in the primitive cell, 13.31 Å³ per atom, 5.98 g/cm³", "Neighbours: Sr has 10 O at 2.51 to 3.24 Å [2 more O at 3.38 to 3.39 Å]. In has 6 O at 2.15 Å [InO₆ octahedron]. Nb has 6 O (2 at 1.98 and 4 at 1.99 Å) [NbO₆ octahedron]. O1 has 1 Nb at 1.99 Å, 1 In at 2.15 Å (Nb–O–In 158°) and 3 Sr (1 at 2.53, 1 at 2.77 and 1 at 2.85 Å). O2 has 1 Nb at 1.99 Å, 1 In at 2.15 Å (Nb–O–In 157°) and 3 Sr (1 at 2.53, 1 at 2.76 and 1 at 2.85 Å). O3 has 1 Nb at 1.98 Å, 1 In at 2.15 Å (Nb–O–In 157°) and 4 Sr (2 at 2.51 to 2.64 and 2 at 3.18 to 3.24 Å). The shortest Sr–In distance is 3.37 Å and Sr–Nb 3.38 Å.", "Formation energy: −2.945 eV per atom, from fcc Sr (space group Fm-3m, ferromagnetic in r²SCAN+D3, unlike the real metal; the moments lower it by about 8 meV per atom), fcc In (space group Fm-3m, not its usual form), bcc Nb (space group Im-3m) and O₂ molecules.", "Magnetism: no moments survive from a start with parallel spins.", "Band gap (r²SCAN+D3): 4.26 eV, indirect, from a point near k = (0.29, 0.27, −0.33) to Γ. The least direct gap is 4.42 eV, at the zone-boundary point k = (0.5, 0, −1). Here k is in the reciprocal axes of the conventional cell."]}, "run_times": {"this_calculation": ["r²SCAN+D3 single point (20 atoms, 36 k-points, spin-polarised): 14 s on 4 vCPUs (AMD EPYC).", "r²SCAN+D3 single point (20 atoms, 150 k-points): 17 s on 16 vCPUs (Intel Xeon).", "r²SCAN+D3 relaxation (20 atoms, 36 k-points, 6 steps): 8 s on 16 vCPUs (AMD EPYC).", "r²SCAN+D3 single point with band energies, 3 runs (20 atoms, 36 k-points): from 5 s (bands at 30 k-points) to 14 s (bands at 97 k-points) on 16 vCPUs, summing to 31 s.", "s-dftd3, D3 dispersion energies at several volumes (20 atoms): 1 s on 4 vCPUs (AMD EPYC).", "Together these used 16 vCPU-minutes."]}}